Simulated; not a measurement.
{"formula": "MnInGaO4", "space_group": "Imma", "property": "relaxed structure and formation energy", "method": {"name": "r²SCAN+U (U = 1.7 eV on Mn)", "program": "dft", "known_error": "On oxides and halides with a U in our tests, it missed measured formation enthalpies by 0.03 eV per atom and volumes by 1% on average. Its competing phases and elements may have used any of our builds. Put on one zero, their energies agreed within 0.13 meV per atom in nine of ten, but about one magnetic run in fifty ended in another state."}, "notes": ["A learned potential took the relaxation's first steps, and DFT finished it. No distortion of lower symmetry was looked for, except any that an order of spins or orbitals brings, so the crystal may be unstable against one.", "The hull is built from a list of measured and predicted phases of these elements, in the same method. Most of those were relaxed by a learned potential and then loosely by DFT, which in a few left the potential's cell as it was.", "The energies of the metals with a U, and of O₂, F₂ and Cl₂, each have a shift that is fitted to measured formation enthalpies.", "A label such as O1 counts that element's sites, in the structure's order.", "Our list of phases has no other structure of this formula, so none was compared.", "Its gap is called direct or indirect in the zone of the magnetic cell, which is twice as large as the crystal's primitive cell and folds its bands.", "In our tests on oxides of divalent Mn or Ni, the gap in r²SCAN with a U was mostly too narrow, by up to 1.8 eV.", "r²SCAN+U can choose the wrong magnetic order, or give one to a crystal that really has none."], "structure": {"cell": {"a": 6.041, "b": 6.292, "c": 8.705}, "sites": [["Mn", "4c", 0.25, 0.25, 0.25], ["In", "4a", 0, 0, 0], ["Ga", "4e", 0, 0.25, 0.633], ["O", "8h", 0, -0.001, 0.2484], ["O", "8i", 0.2494, 0.25, 0.9986]], "relaxed_in": "r²SCAN+U (U = 1.7 eV on Mn)", "before_relaxation": {"source": "a calculated one from the Alexandria database", "space_group": "Imma", "cell": {"a": 6.149, "b": 6.35, "c": 8.816}, "sites": [["Mn", "4c", 0.25, 0.25, 0.25], ["In", "4a", 0, 0, 0], ["Ga", "4e", 0, 0.25, 0.6332], ["O", "8h", 0, 0.0008, 0.2487], ["O", "8i", 0.2496, 0.25, 0.9985]]}}, "values": {"formation_energy_eV_per_atom": -2.008, "energy_above_hull_meV_per_atom": 52, "band_gap_eV": 0.52, "gap_is_direct": true, "least_direct_gap_eV": 0.52, "density_g_per_cm3": 6.09, "volume_Å3_per_atom": 11.82, "magnetic_order": "antiferromagnetic", "kind_of_order_is_decided_in_this_method": true, "net_moment_μB_per_formula_unit": 0.0, "dimensions_of_bonding": 3, "is_polar": false, "nearest_neighbours_Å": {"Ga–O": 1.88, "In–O": 2.16, "Mn–O": 2.19}, "neighbours": {"Mn": "6 O at 2.19 Å [MnO₆ octahedron]", "In": "6 O (2 at 2.16 and 4 at 2.18 Å) [InO₆ octahedron]", "Ga": "4 O (2 at 1.88 and 2 at 1.90 Å) [GaO₄ tetrahedron, angles 106 to 113°]", "O1": "1 Ga at 1.88 Å, 1 In at 2.16 Å and 2 Mn at 2.19 Å", "O2": "1 Ga at 1.90 Å, 2 In at 2.18 Å and 1 Mn at 2.19 Å"}, "shortest_distances_of_other_pairs_Å": {"Mn–Mn": 3.02, "Mn–In": 3.08, "In–In": 3.15, "In–Ga": 3.56, "Mn–Ga": 3.64, "Ga–Ga": 3.64}, "lowest_mixture_of_other_formulas": [{"formula": "MnGa2O4", "space_group": "Fd-3m", "share_of_atoms": 0.5, "formation_energy_eV_per_atom": -2.165, "structure_is_by_analogy": true}, {"formula": "MnIn2O4", "space_group": "Fd-3m", "share_of_atoms": 0.5, "formation_energy_eV_per_atom": -1.954, "structure_is_from": "the Materials Project"}], "energy_above_that_mixture_meV_per_atom": 52}, "notes_on_the_results": {"notes": ["Through its 6 O, Mn shares edges with 2 Mn and 4 In, and corners with 6 Ga. Through its 6 O, In shares edges with 4 Mn and 2 In, and corners with 6 Ga. Through its 4 O, Ga shares corners with 6 Mn and 6 In.", "The formation energy is relative to Mn's fitted energy, tetragonal In, α-Ga and O₂'s fitted energy.", "Occupations of the d shells' natural orbitals, out of 1 for each spin, with U = 1.7 eV on Mn: Mn, majority 1.00 × 2, 0.99 × 3 and minority 0.10 × 2, 0.03 × 2, 0.02."]}, "run_times": {"relaxation_and_ground_state": ["The learned potential PET-OMat, first guess at the structure, which DFT may not use (14 atoms): 8 s on 4 vCPUs (Intel Xeon).", "r²SCAN+U single point (14 atoms, 4×4×4 k-mesh, spin-polarised): 9 s on 4 vCPUs (AMD EPYC).", "r²SCAN+U search for the lowest filling of the orbitals (14 atoms, 16 k-points, spin-polarised, light settings): 14 s on 4 vCPUs (AMD EPYC).", "r²SCAN+U single point, 4 runs (14 atoms, spin-polarised): from 13 s (4×4×4 k-mesh) to 24 s (6×6×6 k-mesh) on 4 vCPUs (AMD EPYC), summing to 67 s.", "r²SCAN+U single point, 8 runs (spin-polarised): from 8 s (14 atoms, 5×5×5 k-mesh, light settings) to 20 s (28 atoms, 64 k-points, light settings) on 16 vCPUs (AMD EPYC), summing to 1.8 min.", "r²SCAN+U relaxation, 2 runs (spin-polarised, 5 steps): 14 s (14 atoms, 5×5×5 k-mesh) and 22 s (28 atoms, 72 k-points) on 16 vCPUs (AMD EPYC).", "r²SCAN+U single point with band energies, 2 runs (28 atoms, 120 k-points, spin-polarised): 15 s (bands at 4 k-points) and 51 s (bands at 102 k-points) on 16 vCPUs (AMD EPYC).", "Together these used 62 vCPU-minutes."]}}